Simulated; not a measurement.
{"material": "amorphous Ga₈₀Sn₂₀ oxide", "family": "amorphous oxide semiconductors", "design": {"base": "Ga", "second": "Sn", "second_percent": 20, "third": null, "third_percent": 0, "fourth": null, "fourth_percent": 0}, "nominal_atomic_percent": {"Ga": 30.77, "O": 61.54, "Sn": 7.69}, "method": "One cell of this glass, which learned potentials quenched from the melt and DFT then relaxed. One cell's values scatter about the glass's. Springs kept the hot anions from pairing. So fast a quench leaves more disorder than a real glass has, and the composition may really crystallise or unmix. VASP then calculated the cells in r²SCAN+rVV10 at one k-point, without spin. A cell counts as relaxed if no force is over 0.15 eV/Å. A learned potential proposes how the ions follow a strain or a field, and directions in which it slides are pinned. That can leave one cell's modulus a fifth too high. The moduli are Voigt's averages, an upper bound. Neighbours are counted within 1.32 times the cation's usual distance to its three nearest anions, and their means are over the cations. The mean bond length averages each kind of bond's median. The formation energy is from the elements' crystals and molecules, whose runs had their own cutoff and k-meshes, with no correction. The electrons' responses are plain r²SCAN's. The spectrum is of independent electrons on a finer mesh, with the empty bands raised by HSE06's shift. Tauc's line is fitted where α is 30,000 to 200,000 per cm, and no gap is given where it ends well below the cells' lowest transitions. The index is at 633 nm, from ε∞ in a finite field, with that spectrum's dispersion.", "check_against_measurements": {"summary": "Against measurements on dense films and bulk glasses of oxides and oxynitrides, this method's mean error, and its root-mean-square error in a change, were: density 1% low and 5% (45 cases); Young's modulus 18% low and 21% (29 cases); index 1% high and 3% (34 cases); dielectric constant κ 3% low and 37% (76 cases); Tauc gap 13% low and 23% (31 cases, and 1 with no value). Over amorphous materials of all sorts, they were 1% high and 2% for 50 bond lengths, and 1% high and 13% for 53 coordination numbers. No formation energy or thermal conductivity was compared.", "properties": {"density": {"bar": "met", "least_change_taken_as_resolved": "12%"}, "Young's modulus": {"bar": "missed, with an error in a change of 21% (23% among films), against a bar of 11% and 64% for predicting no change", "least_change_taken_as_resolved": "26%"}, "refractive index": {"bar": "missed, with an error in a change of 4.1% among films, against a bar of 3.5% and 19% for predicting no change", "least_change_taken_as_resolved": "7%"}, "dielectric constant κ": {"bar": "missed, with an error in a change of 37% (45% among films), against a bar of 15% and 90% for predicting no change", "least_change_taken_as_resolved": "57%"}, "mean bond length": {"bar": "missed, with an error in a change of 2.7% among films, against a bar of 2% and 22% for predicting no change", "least_change_taken_as_resolved": "4%"}, "mean coordination number": {"bar": "missed, with an error in a change of 13% (15% among films), against a bar of 10% and 69% for predicting no change", "least_change_taken_as_resolved": "17%"}}}, "atoms_in_the_cell": {"Ga": 30, "O": 59, "Sn": 7}, "density_g_per_cm3": 5.848, "youngs_modulus_gpa": 152.496, "mean_coordination": 4.973, "mean_bond_length_angstrom": 1.936, "formation_energy_ev_per_atom": -1.986, "static_dielectric_constant": 13.205, "refractive_index": 1.962, "bulk_modulus_gpa": 139.667, "shear_modulus_gpa": 57.85, "electronic_dielectric_constant": 3.725, "hse06_gap_between_levels_at_gamma_ev": 3.272, "failures": [], "structure_from_the_learned_potential": {"cubic_cell_side_angstrom": 10.328, "positions_angstrom": {"Ga": [[4.065, 4.844, 3.361], [7.04, 0.986, 6.473], [2.175, 0.865, 6.627], [4.151, 2.74, 1.028], [8.482, 5.546, 0.417], [8.465, 7.531, 2.415], [0.19, 6.519, 5.092], [2.429, 8.457, 5.251], [5.055, 6.296, 6.008], [8.716, 3.046, 2.268], [4.202, 3.27, 6.099], [2.144, 9.86, 9.332], [8.951, 2.885, 9.612], [4.854, 5.111, 8.805], [7.789, 8.448, 5.331], [5.392, 9.898, 0.311], [5.97, 2.026, 9.237], [7.589, 5.597, 4.651], [0.794, 5.003, 2.346], [3.184, 6.427, 1.114], [2.471, 6.846, 7.895], [8.552, 0.1, 0.088], [0.094, 7.855, 10.124], [9.91, 9.786, 7.469], [1.406, 3.404, 4.97], [10.075, 0.602, 4.611], [7.16, 0.029, 3.005], [6.364, 3.057, 3.86], [6.022, 7.32, 10.274], [3.717, 1.036, 3.816]], "O": [[6.694, 6.021, 8.966], [4.31, 7.284, 7.59], [3.138, 4.272, 4.898], [9.999, 2.447, 4.761], [5.695, 5.187, 4.522], [1.674, 10.138, 0.74], [5.084, 3.62, 2.426], [5.008, 4.683, 7.008], [2.274, 1.666, 4.95], [2.55, 2.447, 10.282], [4.049, 6.583, 2.735], [9.686, 5.965, 1.781], [7.866, 4.236, 3.481], [2.756, 5.164, 8.591], [7.735, 1.491, 9.343], [6.905, 6.781, 6.123], [4.48, 6.28, 10.194], [8.451, 10.026, 4.395], [0.714, 9.956, 5.89], [3.929, 9.852, 9.242], [9.031, 8.104, 6.808], [8.324, 3.96, 8.108], [4.957, 2.162, 4.828], [0.725, 5.0, 4.197], [6.26, 8.877, 9.22], [1.65, 7.429, 1.064], [3.179, 2.388, 7.383], [1.608, 7.018, 6.287], [7.316, 6.782, 1.156], [2.968, 9.45, 3.537], [2.547, 4.801, 1.817], [8.878, 0.984, 6.931], [9.689, 8.61, 1.486], [0.791, 3.484, 6.81], [8.822, 7.026, 4.214], [6.879, 8.27, 3.49], [5.627, 1.083, 7.685], [7.265, 2.662, 5.686], [5.056, 3.536, 9.709], [3.309, 9.718, 6.456], [1.065, 7.837, 4.022], [7.24, 9.833, 1.209], [5.297, 1.339, 0.505], [0.264, 3.652, 9.671], [7.461, 1.844, 2.873], [9.415, 6.437, 9.368], [8.072, 3.808, 0.659], [4.229, 7.676, 5.056], [6.461, 9.544, 6.18], [9.509, 9.342, 9.27], [5.311, 0.034, 3.357], [9.607, 1.5, 0.694], [0.533, 0.435, 2.958], [1.522, 8.132, 8.852], [9.061, 5.294, 6.019], [4.842, 8.438, 1.221], [0.237, 3.236, 2.274], [3.021, 1.874, 2.331], [1.181, 0.651, 8.218]], "Sn": [[4.982, 9.312, 7.605], [8.247, 6.237, 7.689], [1.85, 3.36, 8.594], [1.24, 8.964, 2.379], [9.102, 3.15, 6.438], [4.837, 8.374, 3.25], [1.209, 1.71, 1.377]]}}, "structure_relaxed_by_dft": {"cubic_cell_side_angstrom": 10.316, "positions_angstrom": {"Ga": [[4.055, 4.842, 3.356], [7.033, 0.991, 6.457], [2.177, 0.87, 6.626], [4.144, 2.754, 1.022], [8.438, 5.528, 0.41], [8.454, 7.516, 2.412], [0.192, 6.512, 5.093], [2.412, 8.462, 5.253], [5.045, 6.289, 6.002], [8.72, 3.034, 2.279], [4.208, 3.257, 6.099], [2.145, 9.856, 9.324], [8.944, 2.871, 9.608], [4.86, 5.113, 8.796], [7.787, 8.429, 5.325], [5.381, 9.896, 0.311], [5.967, 2.031, 9.227], [7.578, 5.591, 4.646], [0.797, 5.01, 2.326], [3.174, 6.422, 1.103], [2.476, 6.84, 7.895], [8.543, 0.088, 0.091], [0.092, 7.835, 10.121], [9.905, 9.766, 7.466], [1.402, 3.4, 4.949], [10.066, 0.606, 4.613], [7.152, 0.018, 3.006], [6.357, 3.062, 3.843], [6.01, 7.325, 10.27], [3.714, 1.033, 3.812]], "O": [[6.699, 6.013, 8.965], [4.314, 7.277, 7.59], [3.136, 4.268, 4.9], [9.977, 2.456, 4.741], [5.683, 5.186, 4.512], [1.691, 10.123, 0.751], [5.093, 3.629, 2.418], [5.02, 4.672, 7.001], [2.264, 1.665, 4.94], [2.542, 2.425, 10.256], [4.014, 6.588, 2.739], [9.663, 5.966, 1.765], [7.867, 4.242, 3.466], [2.756, 5.153, 8.584], [7.732, 1.467, 9.313], [6.899, 6.766, 6.129], [4.467, 6.291, 10.171], [8.445, 10.006, 4.392], [0.733, 9.927, 5.881], [3.935, 9.859, 9.227], [9.033, 8.086, 6.808], [8.305, 3.954, 8.104], [4.958, 2.148, 4.822], [0.735, 5.004, 4.181], [6.266, 8.872, 9.202], [1.626, 7.413, 1.068], [3.177, 2.381, 7.385], [1.608, 7.003, 6.285], [7.283, 6.765, 1.171], [2.959, 9.447, 3.537], [2.557, 4.776, 1.79], [8.885, 0.981, 6.899], [9.666, 8.62, 1.489], [0.794, 3.462, 6.803], [8.817, 7.021, 4.216], [6.86, 8.24, 3.495], [5.613, 1.092, 7.665], [7.258, 2.675, 5.674], [5.04, 3.538, 9.702], [3.314, 9.713, 6.457], [1.057, 7.827, 4.01], [7.224, 9.808, 1.208], [5.304, 1.352, 0.521], [0.262, 3.672, 9.659], [7.455, 1.833, 2.872], [9.401, 6.423, 9.357], [8.05, 3.783, 0.665], [4.219, 7.676, 5.06], [6.46, 9.526, 6.172], [9.501, 9.32, 9.261], [5.304, 0.03, 3.357], [9.606, 1.496, 0.685], [0.532, 0.442, 2.955], [1.524, 8.127, 8.842], [9.063, 5.281, 6.017], [4.819, 8.434, 1.223], [0.254, 3.234, 2.275], [3.02, 1.886, 2.332], [1.162, 0.657, 8.213]], "Sn": [[4.986, 9.305, 7.592], [8.245, 6.227, 7.681], [1.848, 3.358, 8.586], [1.231, 8.959, 2.382], [9.093, 3.146, 6.434], [4.82, 8.365, 3.251], [1.217, 1.707, 1.376]]}}, "run_times": ["melt and quench on the learned potential PET-MAD-S 1.6 (with VASP's single points, to correct its pressure), 6 runs (96 to 99 atoms): 1,742 to 4,107 s each on 16 vCPUs (AMD EPYC, Intel Xeon).", "r²SCAN+rVV10 relaxation in VASP, 6 runs (96 to 99 atoms): 657 to 2,600 s each on 16 vCPUs (AMD EPYC, Intel Xeon).", "r²SCAN response to a field in VASP, 4 runs (96 to 99 atoms): 1,254 to 2,542 s each on 16 vCPUs (AMD EPYC, Intel Xeon).", "r²SCAN+rVV10 force constants in VASP, 4 runs (96 to 99 atoms): 1,298 to 2,146 s each on 16 vCPUs (AMD EPYC, Intel Xeon).", "r²SCAN+rVV10 elastic constants in VASP, 6 runs (96 to 99 atoms): 1,683 to 4,607 s each on 16 vCPUs (AMD EPYC, Intel Xeon).", "HSE06 levels in VASP, 4 runs (96 to 99 atoms): 264 to 451 s each on 16 vCPUs (AMD EPYC, Intel Xeon).", "r²SCAN optical spectrum in VASP, 4 runs (96 to 99 atoms): 1,342 to 2,562 s each on 16 vCPUs (AMD EPYC, Intel Xeon)."]}